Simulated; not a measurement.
{"formula": "C12H15NO4S", "space_group": "P-1", "property": "Bader charges", "method": {"name": "r²SCAN+rVV10, with Bader's analysis of the density", "program": "our DFT code", "known_error": "In our tests on over 100 crystals, our DFT code's and VASP's mean charges of an element differed by 0.01 e in the median, and by about 0.3 e at most, in perchlorates, where our DFT code's match a calculation with all the electrons."}, "notes": ["Sites are numbered by element in the order of the structure's list, and are given only where an element's atoms differ by 0.05 e or more.", "A Bader charge is not an oxidation state: in a salt it's usually smaller, and in an alloy it also counts how the atoms share the space.", "Our own script averages the atoms' charges, and gives any maximum of the density on a bond between two like atoms of a non-metal or metalloid to those atoms.", "The remaining notes are on the crystal's structure and ground state.", "In a crystal of molecules, the gap in r²SCAN+rVV10 was typically 35 to 45% narrower than by G₀W₀ in our tests."], "structure": {"cell": {"a": 8.035, "b": 9.365, "c": 9.392, "alpha": 99.81, "beta": 102.76, "gamma": 107.18}, "sites": [["C", "2i", 0.0184, 0.17, 0.0943], ["C", "2i", 0.025, 0.416, 0.6793], ["C", "2i", 0.154, 0.3056, 0.1555], ["C", "2i", 0.1656, 0.4787, 0.8306], ["C", "2i", 0.215, 0.4153, 0.0639], ["C", "2i", 0.3045, 0.1273, 0.7975], ["C", "2i", 0.3201, 0.9878, 0.318], ["C", "2i", 0.3256, 0.8695, 0.6895], ["C", "2i", 0.4027, 0.1475, 0.3655], ["C", "2i", 0.406, 0.0307, 0.7392], ["C", "2i", 0.4167, 0.8998, 0.266], ["C", "2i", 0.4201, 0.78, 0.6377], ["H", "2i", 0.0237, 0.9103, 0.8399], ["H", "2i", 0.022, 0.3032, 0.6227], ["H", "2i", 0.0512, 0.8601, 0.0246], ["H", "2i", 0.0589, 0.4947, 0.6084], ["H", "2i", 0.1102, 0.5929, 0.3105], ["H", "2i", 0.1762, 0.5945, 0.887], ["H", "2i", 0.165, 0.089, 0.7247], ["H", "2i", 0.1834, 0.9339, 0.324], ["H", "2i", 0.1865, 0.8145, 0.6895], ["H", "2i", 0.3002, 0.4808, 0.824], ["H", "2i", 0.2983, 0.117, 0.9108], ["H", "2i", 0.3674, 0.4638, 0.3279], ["H", "2i", 0.3549, 0.7751, 0.2293], ["H", "2i", 0.3719, 0.2485, 0.8043], ["H", "2i", 0.3578, 0.6551, 0.5993], ["O", "2i", 0.1067, 0.1612, 0.424], ["O", "2i", 0.1073, 0.3754, 0.9237], ["O", "2i", 0.3507, 0.53, 0.1158], ["O", "2i", 0.3963, 0.3745, 0.5675], ["N", "2i", 0.2572, 0.3656, 0.3068], ["S", "2i", 0.283, 0.2616, 0.4292]], "relaxed_in": "r²SCAN+rVV10", "starting_structure": "a measured one from the Crystallography Open Database"}, "values": {"mean_charges_e": {"C": 0.17, "H": 0.09, "O": -1.29, "N": -1.46, "S": 3.17}, "charges_of_unlike_sites_e": {"C1": 0.0, "C2": -0.01, "C3": 0.33, "C4": 0.42, "C5": 1.67, "C6": -0.03, "C7": -0.02, "C8": -0.02, "C9": -0.22, "C10": 0.0, "C11": -0.02, "C12": -0.03, "H1": 0.09, "H2": 0.05, "H3": 0.09, "H4": 0.01, "H5": 0.02, "H6": 0.05, "H7": 0.04, "H8": 0.09, "H9": 0.07, "H10": 0.07, "H11": 0.02, "H12": 0.51, "H13": 0.09, "H14": 0.07, "H15": 0.07, "O1": -1.38, "O2": -1.15, "O3": -1.22, "O4": -1.39}, "mean_basin_volumes_Å3": {"C": 10.4, "H": 6.3, "O": 16.8, "N": 13.8, "S": 5.6}}, "ground_state": {"method": "r²SCAN+rVV10", "program": "our DFT code", "energy_above_hull_meV_per_atom": 215, "magnetic_order": "none"}, "notes_on_the_results": {"notes": ["The basins leave out 4% of the cell, where the density is under 0.001 electrons per bohr³."]}, "run_times": {"this_property": ["Our DFT code, r²SCAN+rVV10 single point with Bader charges (66 atoms, 72 k-points): 42 s on 16 vCPUs (AMD EPYC)."]}}